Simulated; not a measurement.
{"formula": "Na2U2ZrS6", "space_group": "C2/m", "property": "orbital make-up of the electronic states", "method": {"name": "r²SCAN, with Löwdin's projections of the states", "program": "our DFT code", "known_error": "In our tests on 61 crystals, our DFT code and VASP agreed within 0.05 eV on a centre and 1 point on a share nine times in ten, but another choice of orbitals often changes a share by 10 to 60% of itself, and typically moves a centre by 0.1 eV, or by 0.3 for an early metal's d and 0.7 for a metal's p."}, "notes": ["Our DFT code projects the states on free atoms' orbitals, made orthogonal by Löwdin's method, and our own script averages over energy, so counts and shares are approximate.", "A shell's centre is the mean energy of the middle 80% of its filled states, over all its element's atoms, and its marks are the means around their 10% and 90% points. Its count includes its share of the bonds, so a formally empty shell has one too.", "Energies are from the Fermi level, and states are counted down to −12 eV, or −17 for U 6d, Zr 4d and S 3p. A shell may have gaps between its marks, so its centre is a mean and needn't be a level. Weight in a distant band can pull a mark far out, and the centre too.", "In reality the 5f states of U are much changed by spin–orbit coupling and by correlation, which are left out, so their figures are only a rough guide.", "Densities of states are of both spins, and are converged to about 5%, except beside narrow peaks and in dips. Those at the Fermi level are averaged over about 0.1 eV, so beside a steep edge they take in its tail.", "The rest of the states lies in shells that aren't named, such as most elements' outer s, or in no orbital, as between the atoms. Most metals' empty p shells aren't projected on, so their neighbours' counts and shares take in part of that weight.", "The d shell of U is wide enough to take in part of the neighbours' states, so its weight in the filled states and at the Fermi level can be too high.", "The remaining notes are on the crystal's structure and ground state.", "A partly filled 5f shell has several states in r²SCAN, and a calculation can end in one that is up to 0.1 eV per atom above the lowest, with another gap and another ranking of the magnetic orders.", "The ground state's moments on uranium are the spins alone, without the orbital moments that spin–orbit coupling brings. The real moments on uranium, and their order, may be quite different, or they may vanish.", "r²SCAN puts the filled 5f levels of uranium too high and the empty ones too low, which can close a gap, and then makes its magnetic order unreliable.", "r²SCAN can give a metal moments that are too large, or that the real one lacks, and can choose the wrong order."], "caution": "The crystal's structure or ground state is in some doubt; see the notes after the results.", "values": {"filled_shells": {"U 6d": {"electrons_per_atom": 2.1, "centre_eV": null, "lower_mark_eV": null, "upper_mark_eV": -2.5}, "U 5f": {"electrons_per_atom": 3.0, "centre_eV": -0.78, "lower_mark_eV": -3.2, "upper_mark_eV": -0.2}, "Zr 4d": {"electrons_per_atom": 2.6, "centre_eV": null, "lower_mark_eV": null, "upper_mark_eV": -0.8}, "S 3p": {"electrons_per_atom": 4.7, "centre_eV": -3.87, "lower_mark_eV": -5.1, "upper_mark_eV": -2.8}}, "states_at_the_fermi_level_per_eV_per_atom": 0.12, "mean_states_per_eV_per_atom_in_ranges_from_the_fermi_level": {"−1.5 to 0 eV": 0.36, "−0.3 to 0 eV": 0.46, "0 to 0.3 eV": 0.14, "0 to 1.5 eV": 0.79}, "shares_at_the_fermi_level_percent": {"U 5f": 72, "S 3p": 12, "U 6d": 8, "Zr 4d": 7, "the rest": 2}, "states_at_the_fermi_level_per_eV_per_atom_of_its_element": {"U 6d": 0.049, "U 5f": 0.46, "Zr 4d": 0.086, "S 3p": 0.025}}, "structure": {"cell": {"a": 6.88, "b": 11.745, "c": 7.065, "beta": 108.55}, "sites": [["Na", "4g", 0, 0.1678, 0], ["U", "4h", 0, 0.3353, 0.5], ["Zr", "2c", 0, 0, 0.5], ["S", "4i", 0.2353, 0, 0.2757], ["S", "8j", 0.2306, 0.1596, 0.7232]], "relaxed_in": "r²SCAN", "starting_structure": "a calculated one from the Alexandria database"}, "ground_state": {"method": "r²SCAN", "program": "our DFT code", "energy_above_hull_meV_per_atom": 43, "magnetic_order": "ferromagnetic", "kind_of_order_is_decided_in_this_method": false}, "notes_on_the_results": {"notes": ["Part of U 6d lies far down, among the s bands, which pull its lower mark down to −13.6 eV, and can pull its centre too, which comes out at −5.58 eV, so neither is given as a value.", "Part of Zr 4d lies far down, among the s bands, which pull its lower mark down to −9.9 eV, and can pull its centre too, which comes out at −4.21 eV, so neither is given as a value.", "Within 1.5 eV of the Fermi level the density of states, per eV and atom and averaged over about 0.1 eV, is highest (1.62) at +1.45 eV. Unaveraged, it is under 0.002, as in a gap or a very light band, from about −2.52 to −0.77 eV.", "The remaining notes are on the crystal's structure and ground state.", "The magnetic order is undecided, since an order that lay near or below parallel spins in rougher runs has no final run on this structure.", "The ground state's bands, in r²SCAN, touch or overlap only slightly, and that functional can close a real gap."]}, "run_times": {"this_property": ["Our DFT code, r²SCAN single point with density of states (22 atoms, 120 k-points, 630-point k-mesh for the density of states, spin-polarised): 6.0 min on 32 vCPUs (AMD EPYC)."]}}